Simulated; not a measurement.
{"formula": "BaAgNbS4", "space_group": "P2_1/m", "property": "Seebeck coefficient against doping and temperature", "of": {"carriers": "electrons"}, "method": {"name": "Boltzmann equation at a constant relaxation time, on r²SCAN's bands with spin–orbit coupling and without rVV10", "program": "The DFT code and BoltzTraP2 26.3.1", "known_error": "In our only tests with gaps over 1 eV in r²SCAN, on three oxides and TiCoSb, whose gaps reach 2.2 eV, it fell short of all 14 measured coefficients, typically by a third. Our checks add no k-points between the lines that a note describes, so a value can occasionally be off by several times what they show, above all where many bands cross near an edge, as in a supercell."}, "notes": ["Each mass is that of one parabolic band with as many electrons and the same conductivity or Seebeck coefficient.", "The values without an axis are for grains of all orientations side by side. In so low a symmetry the axes are the conductivity's principal ones, which are found anew at each doping and temperature.", "While one sign of carrier conducts, the coefficient depends on how the relaxation time changes with energy, and not on its length. The second set of values has scattering in proportion to the density of states, which in doped crystals missed measurements by more, nearly always falling short, and sometimes had the wrong sign.", "Doping only moves the Fermi level in the static crystal's bands, which is crude at 10²¹ per cm³. Phonon drag and polarons are left out, and whether the crystal can be so doped or so heated isn't calculated.", "The remaining notes are on the crystal's structure and ground state.", "r²SCAN+rVV10 puts Cu's and Ag's filled d levels too high, so such a compound's gap is typically 0.6 to 1.1 eV too narrow, and can close."], "caution": "Some of these results are doubtful; see the notes after them.", "values": {"net_doping_per_cm3": [1e+18, 1e+19, 1e+20, 1e+21], "seebeck_coefficient_microvolt_per_K": {"300 K": [-694, -496, -304, -139], "600 K": [-781, -583, -385, -192], "900 K": [-813, -615, -416, -218]}, "seebeck_coefficient_with_scattering_by_density_of_states_microvolt_per_K": {"300 K": [-607, -409, -216, -67], "600 K": [-721, -523, -327, -150], "900 K": [-782, -584, -386, -198]}, "seebeck_coefficient_by_axis_microvolt_per_K": {"best conducting": {"300 K": [-675, -477, -286, -137], "600 K": [-778, -580, -383, -193], "900 K": [-812, -614, -415, -218]}, "second": {"300 K": [-699, -501, -308, -139], "600 K": [-780, -582, -384, -189], "900 K": [-813, -614, -416, -218]}, "third": {"300 K": [-722, -524, -327, -141], "600 K": [-787, -588, -390, -193], "900 K": [-815, -617, -418, -219]}}, "conductivity_over_relaxation_time_1e18_per_ohm_m_s": {"300 K": [0.0097, 0.097, 0.95, 8.6], "600 K": [0.0074, 0.073, 0.73, 6.7], "900 K": [0.0059, 0.059, 0.58, 5.5]}, "conductivity_over_relaxation_time_by_axis_1e18_per_ohm_m_s": {"best conducting": {"300 K": [0.013, 0.13, 1.2, 9.8], "600 K": [0.0088, 0.088, 0.87, 7.9], "900 K": [0.007, 0.07, 0.7, 6.5]}, "second": {"300 K": [0.0096, 0.096, 0.95, 8.8], "600 K": [0.0074, 0.074, 0.73, 6.8], "900 K": [0.0059, 0.059, 0.59, 5.5]}, "third": {"300 K": [0.0068, 0.068, 0.7, 7.1], "600 K": [0.0058, 0.058, 0.58, 5.4], "900 K": [0.0047, 0.047, 0.47, 4.4]}}, "undoped_seebeck_coefficient_microvolt_per_K": {"900 K": 346}, "undoped_seebeck_coefficient_with_scattering_by_density_of_states_microvolt_per_K": {"900 K": 660}, "undoped_seebeck_coefficient_by_axis_microvolt_per_K": {"best conducting": {"900 K": 603}, "second": {"900 K": 394}, "third": {"900 K": -172}}, "undoped_conductivity_over_relaxation_time_1e18_per_ohm_m_s": {"900 K": 5.1e-05}, "undoped_conductivity_over_relaxation_time_by_axis_1e18_per_ohm_m_s": {"best conducting": {"900 K": 6.4e-05}, "second": {"900 K": 5.3e-05}, "third": {"900 K": 3.6e-05}}, "undoped_carriers_of_each_sign_per_cm3": {"900 K": 3100000000000000.0}, "fermi_level_above_the_conduction_band_bottom_eV": {"300 K": [-0.14, -0.08, -0.02, 0.06], "600 K": [-0.35, -0.23, -0.11, 0.02], "900 K": [-0.58, -0.4, -0.22, -0.03]}, "conductivity_mass_in_electron_masses": {"300 K": [2.9, 2.9, 3.0, 3.3], "600 K": [3.8, 3.8, 3.9, 4.2], "900 K": [4.8, 4.8, 4.8, 5.1]}, "seebeck_mass_in_electron_masses": {"300 K": [4.7, 4.7, 4.9, 5.5], "600 K": [4.6, 4.6, 4.6, 4.5], "900 K": [4.0, 4.0, 3.9, 3.7]}, "highest_power_factor_over_relaxation_time_1e10_W_per_m_K2_s": {"300 K": 16, "600 K": 25, "900 K": 26}, "doping_at_that_power_factor_per_cm3": {"300 K": 9e+20, "600 K": 1e+21, "900 K": 1e+21}, "seebeck_coefficient_at_that_power_factor_microvolt_per_K": {"300 K": -144, "600 K": -192, "900 K": -218}, "gap_of_these_bands_eV": 1.99}, "structure": {"cell": {"a": 6.093, "b": 7.125, "c": 8.524, "beta": 104.82}, "sites": [["Ag", "2e", 0.2096, 0.25, 0.3714], ["Ba", "2e", 0.2546, 0.25, 0.9194], ["Nb", "2e", 0.6991, 0.25, 0.3147], ["S", "2e", 0.8575, 0.25, 0.0959], ["S", "2e", 0.9565, 0.25, 0.5602], ["S", "4f", 0.4621, -0.0022, 0.2716]], "relaxed_in": "r²SCAN+rVV10", "starting_structure": "a calculated one from the Alexandria database"}, "ground_state": {"method": "r²SCAN+rVV10", "program": "dft", "energy_above_hull_meV_per_atom": 64, "magnetic_order": "none"}, "notes_on_the_results": {"notes": ["The bands have a gap of 1.99 eV, against a gap of 2.00 eV without spin–orbit coupling.", "Within 0.3 eV of their bottom, the conduction bands have minima at Γ (one valley), at Γ (one valley, 0.05 eV higher), at the zone-boundary point k = (0, 0.5, 0.5) (one valley, 0.06 eV higher) and at a point near k = (0.3, 0, −0.31) (2 valleys, 0.23 eV higher). Here k is in the reciprocal axes of the conventional cell. Valleys with a barrier of under 15 meV between them count as one. Where two bands cross, the interpolation can make the crossing look like a valley.", "The sums count the calculated bands' states within 1.2 eV of the band edges, with BoltzTraP2's limit on the Fermi function's argument (fd._FD_XMAX) set to 60. For the second set, our script finds the mean squared velocity at each energy in bins of 0.005 meV, on up to eight randomly shifted k-meshes.", "BoltzTraP2 interpolated the bands from 632 k-points that symmetry leaves distinct, and misses further points near the edges by about 1 meV. The crystal's lattice planes lie up to 8.2 Å apart, so each k-point near a band edge was put on a line of 16 across the zone, at right angles to those planes. As a check, the sums were repeated with lines of half as many, and with a Fourier series that is smoother from one line to the next, each time with other random shifts. That changes the given tables of Seebeck coefficients and conductivities by 2% or less, with a coefficient's size taken as at least 86 μV/K and at most 500.", "The undoped values hang on the gap, and the coefficient above all on the assumption that electrons and holes have the same relaxation time. At 900 K they hold only for a perfect crystal, since a real one's defects can outnumber so few carriers. At 300 and 600 K so few carriers cross the gap that they aren't given.", "The highest power factor is sought among the dopings of 10¹⁷ to 10²¹ per cm³ that give the coefficient the carriers' own sign, and leave the Fermi level within 0.5 eV of the gap. At 600 and 900 K it is still rising at one of those limits."]}, "run_times": {"this_property": ["r²SCAN single point (14 atoms, 24 k-points): 12 s on 4 vCPUs (AMD EPYC).", "r²SCAN single point (14 atoms, 120 k-points): 15 s on 16 vCPUs (AMD EPYC).", "r²SCAN single point with band energies (14 atoms, 24 k-points, bands at 87 k-points): 15 s on 16 vCPUs (AMD EPYC).", "r²SCAN single point with band energies, 2 runs (14 atoms, 24 k-points): 22 s (bands at 36 k-points) and 23 s (bands at 38 k-points) on 4 vCPUs (AMD EPYC).", "r²SCAN+SOC single point with band energies, 3 runs (14 atoms, 24 k-points): from 6 s (bands at 10 k-points) to 56 s (bands at 255 k-points) on 16 vCPUs, summing to 85 s.", "r²SCAN+SOC single point with band energies, 2 runs (14 atoms, 24 k-points): 2.5 min (bands at 186 k-points) and 2.5 min (bands at 185 k-points) on 16 vCPUs (Intel Xeon).", "BoltzTraP2, band interpolation and Boltzmann transport, 3 runs (14 atoms, 16 bands): from 15 s to 25 s (both of those: 632 irreducible k-points) on 4 vCPUs (AMD EPYC), summing to 60 s.", "BoltzTraP2, band interpolation and search for valleys (14 atoms, 16 bands, 267 irreducible k-points): 2 s on 4 vCPUs (Intel Xeon).", "Together these used 2.0 vCPU-hours."]}}